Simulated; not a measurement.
{"material": "amorphous HfMgO₃ on monolayer WSe₂", "family": "amorphous insulators on monolayer channels", "design": {"channel": "WSe2", "host": "Hf", "guest": "Mg", "share": 0.5, "nitrogen": 0}, "what": "one periodic stack of amorphous HfMgO₃ and monolayer WSe₂, with two interfaces", "formula": "Hf26Mg26W12H8O82Se24", "method": "A stack is periodic, with one perfect trigonal prismatic sheet of 12 formula units between the two faces of a film of the insulator. The film was melted and quenched alone by the learned potential PET-MAD, with every mass set to 25 u, and four hydrogens on each face, which extra anions balance (two H₂O in an oxide). Restraints kept it within 21 Å, the anions apart, and each hydrogen on an anion near its face. That potential, with D3's dispersion, laid the sheet on the film and set the stack's height. Then r²SCAN+rVV10 relaxed its atoms for up to about eight steps at Γ, and r²SCAN at one other k-point lined up the sheet and the film's middle by the potentials at their atoms. The insulator's edges are medians over 6 cells of the glass alone, which PET-MAD quenched and r²SCAN relaxed. They are from PBE0 with 1/ε∞ of exact exchange, in one snapshot of PET-MAD's zero-point and 300 K vibrations. The sheet is cut from the 2H crystal, as r²SCAN+rVV10 relaxes that. Its edges are the free sheet's in HSE06, each moved as spin–orbit coupling moves r²SCAN's. The code is our DFT code, but for the crystal, the spin–orbit shifts and the glass's ε∞, which are VASP's.", "check_against_measurements": {"summary": "This method failed its check, against 20 barriers for holes by photoemission on MoS₂ and WS₂ of one or more layers. A change of insulator was 1.31 eV off (root mean square), where 0.5 was allowed and predicting no change gives 1.28. The values were 1.0 eV off, and the worst, one each of TiO₂ and ZnO, 2.5 eV. Three changes of channel on silica were 0.95 eV off, against 0.57. Six conduction edges by internal photoemission were from 0.4 eV too low to 1.4 eV too high. These figures are from before hydrogen was tethered to the anions in the melt. The channel's gap, which the barrier for electrons subtracts, is unchecked, as are the density, the permittivity and the bonds.", "properties": {}}, "caveats": ["The barriers rest on the dipoles of the film's faces, which the potential and the assumed amount of hydrogen set, and the standard errors leave that out. The potential feels no long-range field, and nothing keeps a film unpolarised. So a stack's barriers are for the film's middle, between faces whose own can differ by 2 eV. An insulator that is grown on a sheet may meet it quite differently, and its screening of the sheet's gap isn't included.", "A stack has a gap if r²SCAN gives it over 0.3 eV at its one k-point. The others are averaged in, and the mean is unsound if they are the majority.", "By our own rule, a cell is partly crystallised if its cations' strongest Bragg peak is over half a perfect crystal's. Glassy ones have 0.15 to 0.4 of it, and some lie between.", "The hybrid's gaps of these glasses can miss those of real films by about 2 eV either way. Silica's is 9.9 eV against a measured 8.9 (Afanas'ev and Stesmans, 2000).", "The quick quench leaves defects in some films, such as molecules of water, or silicon with under four anions."], "this_stack": {"electron_barrier_ev": 2.216, "hole_barrier_ev": 2.188, "r2scan_gap_at_one_k_point_ev": 1.983}, "mean_of_all_stacks": {"electron_barrier_ev": 2.157, "hole_barrier_ev": 2.246, "percent_with_a_gap": 100.0}, "partly_crystallised": false, "strongest_bragg_peak_of_the_cations": 0.191, "closest_pair_across_without_hydrogen": {"atoms": "Se–O", "angstrom": 3.15}, "hydrogens_on_no_anion": 0, "oxygens_with_two_or_more_hydrogens": 0, "quench_ps": 14.1, "structure_from_learned_potential": {"lattice_angstrom": [[11.424, 0.0, 0.0], [-5.712, 9.894, 0.0], [0.0, 0.0, 25.489]], "sites_fractional": [["W", 0.1734, 0.6626, 0.0648], ["Se", 0.8404, 0.3275, 0.9985], ["Se", 0.8394, 0.3291, 0.1295], ["W", 0.3408, 0.9957, 0.0655], ["Se", 0.0084, 0.6643, 0.9991], ["Se", 0.0056, 0.6609, 0.1299], ["W", 0.1726, 0.1628, 0.0659], ["Se", 0.8413, 0.8302, 0.9992], ["Se", 0.838, 0.8274, 0.1302], ["W", 0.3399, 0.4958, 0.0646], ["Se", 0.0072, 0.162, 0.9999], ["Se", 0.0054, 0.1625, 0.1307], ["W", 0.5062, 0.8287, 0.0646], ["Se", 0.1729, 0.4954, 0.9996], ["Se", 0.173, 0.4957, 0.1298], ["W", 0.5055, 0.3266, 0.0637], ["Se", 0.1728, 0.9959, 0.0018], ["Se", 0.1731, 0.9953, 0.1309], ["W", 0.6737, 0.6635, 0.0636], ["Se", 0.338, 0.3277, 0.9996], ["Se", 0.3423, 0.3305, 0.1299], ["W", 0.8399, 0.9955, 0.065], ["Se", 0.5057, 0.662, 0.999], ["Se", 0.5075, 0.6623, 0.1294], ["W", 0.6731, 0.1622, 0.0643], ["Se", 0.3398, 0.8294, 0.9996], ["Se", 0.3402, 0.8286, 0.1304], ["W", 0.8422, 0.4952, 0.0633], ["Se", 0.5053, 0.1601, 0.9989], ["Se", 0.5077, 0.1633, 0.13], ["W", 0.0053, 0.8282, 0.0654], ["Se", 0.6732, 0.4951, 0.9985], ["Se", 0.6745, 0.4944, 0.1263], ["W", 0.006, 0.3284, 0.0647], ["Se", 0.6735, 0.9949, 0.9994], ["Se", 0.6727, 0.9957, 0.1299], ["O", 0.8293, 0.0661, 0.4158], ["O", 0.4708, 0.6707, 0.3989], ["Mg", 0.6868, 0.1204, 0.443], ["O", 0.2188, 0.2176, 0.2657], ["Mg", 0.4835, 0.7737, 0.4665], ["Hf", 0.4377, 0.2177, 0.4362], ["Mg", 0.7994, 0.726, 0.8093], ["O", 0.6435, 0.432, 0.6773], ["O", 0.9081, 0.3297, 0.618], ["Hf", 0.1405, 0.0962, 0.4827], ["Mg", 0.4875, 0.4374, 0.6459], ["Hf", 0.1567, 0.9441, 0.8143], ["O", 0.2404, 0.4255, 0.8655], ["O", 0.7321, 0.9098, 0.5999], ["Hf", 0.5742, 0.7248, 0.751], ["O", 0.9835, 0.1223, 0.5977], ["Hf", 0.1377, 0.7637, 0.344], ["Hf", 0.9376, 0.5781, 0.7692], ["O", 0.4811, 0.2672, 0.27], ["O", 0.2287, 0.0125, 0.8837], ["Hf", 0.5396, 0.4755, 0.527], ["Mg", 0.2133, 0.1305, 0.3347], ["O", 0.641, 0.5518, 0.2418], ["Mg", 0.3888, 0.4746, 0.8158], ["O", 0.3004, 0.3083, 0.6741], ["O", 0.9314, 0.9059, 0.5128], ["Hf", 0.9452, 0.7688, 0.4625], ["O", 0.1924, 0.093, 0.5577], ["Mg", 0.1924, 0.2182, 0.6117], ["Hf", 0.6151, 0.9944, 0.5697], ["O", 0.9759, 0.6288, 0.2993], ["Hf", 0.8862, 0.9554, 0.373], ["O", 0.4279, 0.3348, 0.7814], ["O", 0.6454, 0.861, 0.5086], ["O", 0.4015, 0.6799, 0.5924], ["Mg", 0.5739, 0.7331, 0.6311], ["O", 0.5971, 0.6098, 0.8081], ["O", 0.3033, 0.8372, 0.7118], ["Mg", 0.4353, 0.9814, 0.7549], ["Hf", 0.4542, 0.4219, 0.2802], ["O", 0.5358, 0.4399, 0.4358], ["O", 0.0881, 0.066, 0.7888], ["Hf", 0.2592, 0.2174, 0.7452], ["O", 0.3833, 0.1481, 0.3633], ["O", 0.2139, 0.5898, 0.6862], ["O", 0.6124, 0.6037, 0.588], ["O", 0.778, 0.1395, 0.5199], ["O", 0.0055, 0.7022, 0.6963], ["O", 0.5854, 0.0496, 0.3139], ["O", 0.1128, 0.7678, 0.423], ["Mg", 0.7945, 0.281, 0.7711], ["O", 0.1799, 0.3678, 0.5765], ["O", 0.2779, 0.6922, 0.4829], ["Hf", 0.8871, 0.9679, 0.6521], ["O", 0.925, 0.5667, 0.4777], ["Mg", 0.6593, 0.0156, 0.6985], ["O", 0.2824, 0.261, 0.4441], ["O", 0.5246, 0.9039, 0.6415], ["O", 0.1502, 0.6241, 0.5923], ["O", 0.7466, 0.3604, 0.2996], ["O", 0.1972, 0.346, 0.7637], ["O", 0.8886, 0.4257, 0.7122], ["Mg", 0.4787, 0.1702, 0.5581], ["O", 0.7803, 0.8863, 0.8023], ["O", 0.1778, 0.4363, 0.4278], ["Mg", 0.9203, 0.0818, 0.7787], ["O", 0.6504, 0.1775, 0.7166], ["Hf", 0.2559, 0.5511, 0.547], ["O", 0.6246, 0.1717, 0.6022], ["O", 0.4447, 0.3274, 0.5786], ["Mg", 0.2599, 0.6891, 0.7625], ["O", 0.453, 0.9718, 0.534], ["O", 0.9889, 0.7637, 0.8134], ["O", 0.3155, 0.3778, 0.344], ["O", 0.0492, 0.1398, 0.3565], ["O", 0.6266, 0.2474, 0.4066], ["O", 0.0249, 0.1861, 0.4823], ["O", 0.3238, 0.4919, 0.2524], ["Hf", 0.7348, 0.4503, 0.4465], ["O", 0.5871, 0.525, 0.3344], ["Mg", 0.6398, 0.684, 0.3738], ["Mg", 0.1724, 0.8975, 0.6939], ["O", 0.8919, 0.7923, 0.609], ["O", 0.1118, 0.583, 0.3682], ["Hf", 0.0116, 0.2623, 0.4048], ["O", 0.7835, 0.6246, 0.7456], ["Hf", 0.0872, 0.9071, 0.5866], ["Hf", 0.8121, 0.6408, 0.6673], ["Mg", 0.8332, 0.0083, 0.4932], ["Hf", 0.7359, 0.3216, 0.6554], ["O", 0.2301, 0.8857, 0.6202], ["Mg", 0.7578, 0.5474, 0.3014], ["Mg", 0.7516, 0.775, 0.5505], ["O", 0.3808, 0.6179, 0.774], ["O", 0.3259, 0.8187, 0.3291], ["O", 0.8171, 0.7716, 0.4052], ["Mg", 0.2801, 0.8739, 0.4939], ["Mg", 0.9809, 0.5808, 0.5548], ["O", 0.7708, 0.4284, 0.8017], ["Hf", 0.0954, 0.5676, 0.4466], ["O", 0.0862, 0.0021, 0.6607], ["Mg", 0.2952, 0.4854, 0.7089], ["O", 0.7368, 0.7844, 0.6871], ["Mg", 0.6233, 0.4506, 0.7687], ["O", 0.0465, 0.9642, 0.4244], ["O", 0.8563, 0.525, 0.6158], ["O", 0.0892, 0.5588, 0.7955], ["O", 0.5291, 0.9414, 0.4215], ["O", 0.9041, 0.3609, 0.4165], ["Hf", 0.922, 0.4473, 0.3387], ["Hf", 0.5665, 0.2079, 0.3233], ["O", 0.0497, 0.4538, 0.5161], ["Hf", 0.3113, 0.7637, 0.6408], ["Hf", 0.5172, 0.8772, 0.3507], ["Mg", 0.0899, 0.3875, 0.8145], ["Hf", 0.9711, 0.268, 0.5589], ["O", 0.5569, 0.8919, 0.7546], ["Mg", 0.0291, 0.5182, 0.657], ["O", 0.5846, 0.3089, 0.5007], ["O", 0.4051, 0.5307, 0.4992], ["O", 0.3029, 0.8668, 0.8143], ["O", 0.282, 0.0384, 0.7505], ["O", 0.3105, 0.0578, 0.4758], ["O", 0.0915, 0.9221, 0.3193], ["O", 0.6971, 0.8635, 0.3393], ["O", 0.8499, 0.064, 0.706], ["Mg", 0.1652, 0.346, 0.2935], ["Hf", 0.3676, 0.4662, 0.4157], ["O", 0.0063, 0.3317, 0.3268], ["O", 0.74, 0.6123, 0.4946], ["O", 0.4881, 0.5933, 0.6873], ["O", 0.0855, 0.7929, 0.5248], ["O", 0.9106, 0.2317, 0.8062], ["O", 0.8139, 0.5297, 0.3796], ["H", 0.2143, 0.1807, 0.2314], ["H", 0.0661, 0.9063, 0.2828], ["H", 0.6564, 0.5378, 0.2056], ["H", 0.3244, 0.5304, 0.2187], ["H", 0.212, 0.0654, 0.9084], ["H", 0.728, 0.901, 0.8284], ["H", 0.3234, 0.8558, 0.8499], ["H", 0.2437, 0.4527, 0.9012]]}, "structure_after_r2scan": {"lattice_angstrom": [[11.424, 0.0, 0.0], [-5.712, 9.894, 0.0], [0.0, 0.0, 25.489]], "sites_fractional": [["W", 0.134, 0.5589, 0.0573], ["Se", 0.8013, 0.2248, 0.9911], ["Se", 0.8006, 0.2247, 0.1226], ["W", 0.3009, 0.8917, 0.0571], ["Se", 0.9683, 0.5587, 0.9912], ["Se", 0.9672, 0.5582, 0.1228], ["W", 0.1341, 0.058, 0.057], ["Se", 0.8016, 0.725, 0.9911], ["Se", 0.8012, 0.7255, 0.1223], ["W", 0.3014, 0.3924, 0.0573], ["Se", 0.9682, 0.0585, 0.9911], ["Se", 0.9673, 0.0576, 0.1226], ["W", 0.4678, 0.7252, 0.0568], ["Se", 0.1336, 0.3915, 0.9923], ["Se", 0.1337, 0.3914, 0.1227], ["W", 0.4673, 0.2242, 0.0568], ["Se", 0.1339, 0.891, 0.9916], ["Se", 0.1342, 0.8916, 0.1227], ["W", 0.6348, 0.5587, 0.0567], ["Se", 0.301, 0.2261, 0.992], ["Se", 0.3013, 0.2252, 0.1226], ["W", 0.8014, 0.8919, 0.0566], ["Se", 0.4677, 0.5583, 0.9913], ["Se", 0.4689, 0.5593, 0.1224], ["W", 0.6342, 0.0587, 0.0567], ["Se", 0.3006, 0.725, 0.9915], ["Se", 0.3015, 0.7253, 0.1226], ["W", 0.8022, 0.3916, 0.0567], ["Se", 0.4669, 0.0579, 0.9911], ["Se", 0.4678, 0.0584, 0.1225], ["W", 0.9678, 0.7246, 0.0571], ["Se", 0.6347, 0.3914, 0.9913], ["Se", 0.6347, 0.3908, 0.1215], ["W", 0.9667, 0.2239, 0.0571], ["Se", 0.6343, 0.8919, 0.9912], ["Se", 0.6347, 0.8922, 0.1222], ["O", 0.8566, 0.097, 0.4168], ["O", 0.4875, 0.7088, 0.402], ["Mg", 0.7227, 0.17, 0.442], ["O", 0.1858, 0.1903, 0.2675], ["Mg", 0.501, 0.8294, 0.4736], ["Hf", 0.4538, 0.253, 0.439], ["Mg", 0.8013, 0.7472, 0.8125], ["O", 0.65, 0.458, 0.6774], ["O", 0.9105, 0.3545, 0.6183], ["Hf", 0.1588, 0.134, 0.4877], ["Mg", 0.4946, 0.4656, 0.6476], ["Hf", 0.1551, 0.9686, 0.818], ["O", 0.242, 0.4388, 0.8666], ["O", 0.7397, 0.9404, 0.6031], ["Hf", 0.5788, 0.7483, 0.7541], ["O", 0.9902, 0.1501, 0.6009], ["Hf", 0.1504, 0.7853, 0.3464], ["Hf", 0.9407, 0.602, 0.7712], ["O", 0.4784, 0.2931, 0.2804], ["O", 0.2087, 0.0586, 0.8865], ["Hf", 0.5581, 0.516, 0.5293], ["Mg", 0.2309, 0.1454, 0.3368], ["O", 0.6602, 0.5483, 0.235], ["Mg", 0.3919, 0.494, 0.8169], ["O", 0.3097, 0.3348, 0.6759], ["O", 0.954, 0.9421, 0.5172], ["Hf", 0.9658, 0.8048, 0.4665], ["O", 0.2078, 0.1263, 0.5627], ["Mg", 0.1947, 0.2459, 0.6157], ["Hf", 0.6262, 0.0228, 0.5712], ["O", 0.9944, 0.6505, 0.2979], ["Hf", 0.9138, 0.9854, 0.3726], ["O", 0.4294, 0.3541, 0.7822], ["O", 0.6701, 0.8857, 0.5088], ["O", 0.408, 0.6989, 0.597], ["Mg", 0.5834, 0.7611, 0.634], ["O", 0.5993, 0.63, 0.8107], ["O", 0.3052, 0.8561, 0.7151], ["Mg", 0.4306, 0.9932, 0.7617], ["Hf", 0.4832, 0.4654, 0.2833], ["O", 0.5555, 0.4828, 0.4322], ["O", 0.086, 0.0849, 0.7878], ["Hf", 0.2604, 0.2367, 0.7455], ["O", 0.3931, 0.1609, 0.3701], ["O", 0.218, 0.6112, 0.688], ["O", 0.6294, 0.6383, 0.591], ["O", 0.7914, 0.1678, 0.5203], ["O", 0.0106, 0.7303, 0.6996], ["O", 0.5956, 0.0756, 0.3138], ["O", 0.1302, 0.7984, 0.4254], ["Mg", 0.8019, 0.3067, 0.7709], ["O", 0.1876, 0.3956, 0.579], ["O", 0.2852, 0.7148, 0.484], ["Hf", 0.8948, 0.9963, 0.6555], ["O", 0.9373, 0.5978, 0.4787], ["Mg", 0.661, 0.0392, 0.701], ["O", 0.3017, 0.2961, 0.4478], ["O", 0.5291, 0.9314, 0.6426], ["O", 0.1594, 0.6519, 0.5939], ["O", 0.7556, 0.3831, 0.3011], ["O", 0.1988, 0.3653, 0.7644], ["O", 0.8922, 0.4539, 0.7127], ["Mg", 0.4808, 0.2124, 0.5574], ["O", 0.7797, 0.9068, 0.8054], ["O", 0.1912, 0.4659, 0.4302], ["Mg", 0.9199, 0.1027, 0.7815], ["O", 0.6616, 0.2074, 0.7146], ["Hf", 0.2667, 0.5787, 0.549], ["O", 0.6214, 0.1961, 0.5988], ["O", 0.457, 0.3666, 0.579], ["Mg", 0.258, 0.7022, 0.7627], ["O", 0.4659, 0.9542, 0.5283], ["O", 0.9905, 0.7859, 0.8174], ["O", 0.3448, 0.4173, 0.3457], ["O", 0.0797, 0.176, 0.3599], ["O", 0.6418, 0.2863, 0.4071], ["O", 0.0424, 0.219, 0.4861], ["O", 0.3263, 0.4812, 0.248], ["Hf", 0.7483, 0.4908, 0.4461], ["O", 0.628, 0.5925, 0.3278], ["Mg", 0.6606, 0.7211, 0.3807], ["Mg", 0.1774, 0.921, 0.6975], ["O", 0.9031, 0.8244, 0.6126], ["O", 0.1194, 0.6062, 0.3708], ["Hf", 0.0294, 0.29, 0.4063], ["O", 0.7857, 0.6474, 0.7476], ["Hf", 0.0985, 0.9391, 0.5903], ["Hf", 0.8182, 0.6676, 0.6692], ["Mg", 0.8492, 0.0373, 0.4931], ["Hf", 0.7401, 0.3474, 0.6547], ["O", 0.2399, 0.9143, 0.6233], ["Mg", 0.7839, 0.5807, 0.2991], ["Mg", 0.7676, 0.8103, 0.5529], ["O", 0.3844, 0.6391, 0.7762], ["O", 0.3403, 0.8439, 0.3349], ["O", 0.8426, 0.8073, 0.4078], ["Mg", 0.289, 0.9001, 0.4957], ["Mg", 0.9908, 0.6086, 0.5563], ["O", 0.7748, 0.4509, 0.8033], ["Hf", 0.1065, 0.5942, 0.4491], ["O", 0.097, 0.0342, 0.6648], ["Mg", 0.301, 0.5072, 0.7101], ["O", 0.743, 0.8121, 0.6901], ["Mg", 0.6259, 0.4714, 0.7701], ["O", 0.0734, 0.0014, 0.4296], ["O", 0.8654, 0.555, 0.6169], ["O", 0.0902, 0.5783, 0.7978], ["O", 0.5619, 0.989, 0.4218], ["O", 0.9103, 0.3759, 0.4168], ["Hf", 0.9345, 0.4686, 0.3388], ["Hf", 0.5781, 0.2323, 0.3276], ["O", 0.0573, 0.48, 0.5178], ["Hf", 0.3182, 0.7889, 0.6432], ["Hf", 0.5376, 0.908, 0.3543], ["Mg", 0.0925, 0.407, 0.8155], ["Hf", 0.9801, 0.2958, 0.5602], ["O", 0.5589, 0.9153, 0.7572], ["Mg", 0.0346, 0.5415, 0.658], ["O", 0.6016, 0.3531, 0.5013], ["O", 0.416, 0.5577, 0.5018], ["O", 0.2987, 0.8908, 0.8212], ["O", 0.2855, 0.0595, 0.7553], ["O", 0.3475, 0.1027, 0.4878], ["O", 0.0838, 0.9377, 0.3267], ["O", 0.721, 0.9003, 0.3431], ["O", 0.8528, 0.0895, 0.7088], ["Mg", 0.1743, 0.344, 0.2973], ["Hf", 0.3827, 0.5051, 0.419], ["O", 0.0245, 0.3578, 0.3283], ["O", 0.758, 0.6521, 0.4961], ["O", 0.4958, 0.6187, 0.69], ["O", 0.1013, 0.825, 0.5284], ["O", 0.912, 0.2538, 0.8088], ["O", 0.8331, 0.5596, 0.3788], ["H", 0.2383, 0.2021, 0.2365], ["H", 0.069, 0.936, 0.2892], ["H", 0.6614, 0.4927, 0.2067], ["H", 0.3201, 0.5143, 0.2141], ["H", 0.2129, 0.1436, 0.8927], ["H", 0.7279, 0.9213, 0.8319], ["H", 0.3112, 0.8614, 0.855], ["H", 0.248, 0.4729, 0.9013]]}, "definitions": "The barrier for holes is the channel's valence edge less the insulator's, and that for electrons is the insulator's conduction edge less the channel's. By our own rule, the glass's valence edge passes over one filled level for every 20 anions, which in oxides usually puts it 0.2 to 0.7 eV under the highest, and with nitrogen can put it further. Its conduction edge passes over up to as many empty levels that are spread over fewer than ten atoms.", "run_times": ["r²SCAN and HSE06 on the channel in our DFT code, 2 runs (3 to 12 atoms): 24 to 45 s each on 16 vCPUs (AMD EPYC, Intel Xeon).", "melt, quench and vibrations of the glass with PET-MAD, 6 runs (110 atoms): 1,648 to 2,528 s each on 4 vCPUs (AMD EPYC).", "r²SCAN relaxation of the glass in our DFT code, 6 runs (110 atoms): 123 to 495 s each on 16 vCPUs (AMD EPYC, Intel Xeon).", "levels of the glass in our DFT code, once with HSE06 and twice with dielectric-dependent PBE0, 6 runs (110 atoms): 381 to 506 s each on 16 vCPUs (AMD EPYC).", "melt and quench of the film with PET-MAD, 16 runs (142 atoms): 811 to 3,202 s each on 4 vCPUs (AMD EPYC, Intel Xeon).", "relaxation of the sheet on the film with PET-MAD and D3, 16 runs (178 atoms): 383 to 1,352 s each on 4 vCPUs (AMD EPYC).", "r²SCAN+rVV10 relaxation of the stack in our DFT code, 16 runs (178 atoms): 99 to 812 s each on 16 vCPUs (AMD EPYC, Intel Xeon)."]}